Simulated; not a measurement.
{"step": "AlCl2I* → AlCl2* + I*", "face": "η₂-CuAl(001)", "about": "Part of a network of reactions for the thermal atomic layer deposition of CuAl on itself. The slab was cut from the crystal at rev-vdW-DF2's lattice (a = 12.064, b = 4.085, c = 6.914 Å), and is 11.3 Å thick, with its lowest 70% of atoms held and Al and Cu outermost. That cell is monoclinic, with β = 124.9°. In rev-vdW-DF2 it had the lowest surface energy of 43 endings of 6 low-index faces that aren't polar, each in its smallest cell, at chemical potentials midway between those of the film's equilibria with its two neighbouring solids. In rev-vdW-DF2's tests of this slab with Cl, CO and an adatom, a finer k-mesh than the energies' moved an energy of adsorption by up to 0.02 eV (1.6%), a wider cell (where the site was the same) by 0.01 eV (1.1%), and more held layers by 0.05 eV (3.6%), where the percentages are of those energies' mean size. The film is taken to be this form of the crystal, though it may grow in another, or be amorphous.", "method": "Plane-wave PAW DFT in our DFT code. rev-vdW-DF2 made the structures and vibrations, from starts that learned potentials proposed, and r²SCAN+rVV10, optB88-vdW and RPBE are single points on those structures. optB88-vdW is close kin to rev-vdW-DF2, so their agreement shows little, and RPBE has no dispersion, so it binds large fragments too weakly. A star marks what is adsorbed. Each fragment is alone in its cell on a clean face, where a film that grows is crowded and rough. Energies are electronic, with no zero-point energy unless they say so. The slab is Al60Cu55, with its lowest 80 atoms held, in a cell of 1.23 nm² by 27.5 Å, with a dipole correction. Its k-mesh is 2×2 shifted for structures and 3×3 shifted for energies, which are extrapolated from a Gaussian smearing of 0.2 eV. Each energy had a search for lower electronic states. rev-vdW-DF2's also tested for a magnet, and the other methods have spin only where it found one. Wavenumbers are with the slab held still, so by the reduced mass the stretch of a bond to one of its atoms is too low, by up to about half where that atom is much the lighter. Reactants and products are each at their lowest found, and apart, from runs that aren't among those timed here. Free molecules and solids were relaxed in rev-vdW-DF2 too, in cells and meshes of their own, and each method has one cutoff for them and the slab. Atoms count as bonded within 1.22 times the sum of their covalent radii plus 0.1 Å, and hollows of different stacking aren't told apart.", "search": "The learned potential PET-MAD began 18 scans and 40 guesses with the bonds half made, and refined the lowest, which it also tried at 24 other places. Another learned potential climbed from 32 copies of the lowest tops. DFT tried 5 of the lowest paths, and a lower one may exist. Moves between sites and conformers are taken to be faster than the step. One calculator jumped between all these structures, which is the likely cause of any warning on its trajectory's energy.", "known_errors": ["Against 15 barriers of small molecules on Ru, Rh, Ir and NiAl, derived from measurements (three are those of functionals that match molecular beams, one of them RPBE), the mean absolute error was 0.41 eV (46% of the mean size) in rev-vdW-DF2, 0.50 (55%) in r²SCAN+rVV10, 0.35 (39%) in optB88-vdW and 0.16 (18%) in RPBE. On average rev-vdW-DF2 put the 7 from the gas 0.56 eV (77%) too low, the 5 splittings on the surface 0.29 eV (31%) too low and the 3 recombinations 0.28 eV (22%) too high. In rev-vdW-DF2, 29 differences between them of over 0.2 eV (0.87 on average) were 58% off, and 86% had the right sign. So rev-vdW-DF2 missed our pass mark (0.2 eV and 25%, with differences under 50% off and 85% right in sign). RPBE met it. Trends between faces are barely tested. No measured case had a halogen, a precursor or a large ligand, or was on Mo or a silicide.", "In all 26 whole reactions that were checked against tabulated enthalpies (of metal halides, carbonyls and RuO₄), all four methods put the way from the gaseous precursor to the film too far uphill, by a mean 1.6 to 1.9 eV a molecule (47% to 57% of the mean size). Their spread doesn't show this error, and how it's shared among the steps is unknown.", "A random 162 steps were searched again on PET-MAD alone, about three times as hard and from another seed. In rev-vdW-DF2 its top was over 0.1 eV lower (about 14% of a typical barrier) in 24, and that much higher in 11. Only 10 of the lower ones were converged saddles that lead to the products, and those were at most 0.5 eV lower.", "As a test of the program alone, VASP made r²SCAN+rVV10 single points on the same structures for 1099 steps of smaller fragments without spin. Its barriers differed from our DFT code's by a mean 0.004 eV (0.6% of their mean size), and by at most 0.03."], "outcome": "The top is a saddle that was converged on DFT's forces, with a negative curvature along its mode. DFT relaxations from its two sides gave the structures before and after it. Those could stop at 0.05 eV/Å, so either may be a shelf and no true minimum.", "top_above_the_reactants_eV": {"rev-vdW-DF2": 0.36, "r²SCAN+rVV10": 0.46, "optB88-vdW": 0.36, "RPBE": 0.34, "range": "0.12 eV, 32% of their mean size (0.10 eV without RPBE)"}, "top_above_the_free_molecule_eV": {"rev-vdW-DF2": -1.94, "r²SCAN+rVV10": -1.96, "optB88-vdW": -2.03, "RPBE": -1.05, "range": "0.98 eV, 56% of their mean size (0.09 eV without RPBE)", "signs": "agree"}, "reaction_energy_eV": {"rev-vdW-DF2": -0.01, "r²SCAN+rVV10": 0.08, "optB88-vdW": 0.0, "RPBE": 0.13, "range": "0.14 eV, of values near zero (0.09 eV without RPBE)", "signs": "too near zero to tell"}, "rates": {"about": "By transition-state theory, at kT/h over the highest in free energy of the top and the two sides, with no tunnelling, diffusion or count of equivalent paths. Where two fragments meet, a constant is per site, and is to be multiplied by both coverages. The adsorbate's atoms vibrate harmonically on a rigid slab, with imaginary modes and those under 50 cm⁻¹ raised to that, which understates the entropy of what is loosely bound.", "°C": [200, 300, 400], "forward": {"rev-vdW-DF2_zero_point_change_to_the_top_eV": -0.02, "rev-vdW-DF2_prefactor_over_the_top_at_300_°C_per_s": "1.2e+13", "log10_rate_constant_per_s": {"rev-vdW-DF2": [9.4, 10.1, 10.5], "r²SCAN+rVV10": [8.3, 9.1, 9.7], "optB88-vdW": [9.4, 10.1, 10.5], "RPBE": [9.6, 10.3, 10.7], "range": [1.3, 1.2, 1.0], "range_without_RPBE": [1.1, 1.0, 0.8]}}, "backward": {"rev-vdW-DF2_zero_point_change_to_the_top_eV": -0.01, "rev-vdW-DF2_prefactor_over_the_top_at_300_°C_per_s": "6.9e+12", "log10_rate_constant_per_s": {"rev-vdW-DF2": [9.0, 9.7, 10.2], "r²SCAN+rVV10": [8.8, 9.5, 10.0], "optB88-vdW": [9.1, 9.8, 10.2], "RPBE": [10.7, 11.1, 11.4], "range": [1.9, 1.6, 1.4], "range_without_RPBE": [0.3, 0.3, 0.2]}}, "from_the_gas": {"about": "Of an ideal gas that is trapped at every collision, and then either leaves or takes this step, on 15 sites a nm².", "collisions_per_site_and_s_at_10_Pa": [5400.0, 4900.0, 4500.0], "log10_chance_per_collision": {"rev-vdW-DF2": [0.0, 0.0, 0.0], "r²SCAN+rVV10": [0.0, 0.0, 0.0], "optB88-vdW": [0.0, 0.0, 0.0], "RPBE": [0.0, 0.0, 0.0], "range": [0.0, 0.0, 0.0], "range_without_RPBE": [0.0, 0.0, 0.0]}}}, "in_rev-vdW-DF2": {"apart": {"AlCl2I*": "Al to 2 Al and 1 Cu; Cl to 1 Al (×2)", "AlCl2*": "Al to 3 Al and 2 Cu; Cl to 1 Al (×2)", "I*": "I to 2 Al"}, "along_the_path": {"before": {"eV_against_the_top_on_the_structures_mesh": -0.32, "parting_Al1–I4_Å": 2.73, "bonded": "Al to 2 Al and 1 Cu; Cl to 1 Al; I to 1 Al"}, "top": {"eV_against_the_top_on_the_structures_mesh": 0.0, "parting_Al1–I4_Å": 3.92, "bonded": "Al to 1 Al and 1 Cu; Cl to 1 Al; I to 2 Al"}, "after": {"eV_against_the_top_on_the_structures_mesh": -0.01, "parting_Al1–I4_Å": 4.42, "bonded": "Al to 1 Al and 1 Cu; Cl to 1 Al; I to 2 Al"}}, "at_the_top": {"bonds_to_the_slab_Å": {"Al1–Cu(s)": [2.3], "Al1–Al(s)": [3.01], "Cl3–Al(s)": [2.42], "I4–Al(s)": [2.72, 3.16]}, "own_bonds_Å": {"Al1–Cl2": 2.11, "Al1–Cl3": 2.31}, "bader_charge_e": -0.59, "bader_charges_e": {"Al1": 1.77, "Cl2": -0.8, "Cl3": -0.87, "I4": -0.68}, "work_function_eV": {"clean": 4.09, "with_it": 4.74}, "d_band_centre_of_the_bonded_atoms_when_clean_eV": -3.45, "largest_move_of_a_slab_atom_Å": 0.34, "wavenumbers_cm-1": "25i 24 34 47 58 99 104 107 160 187 332 532", "structure_Å": "Al1 0.00 0.00 2.24; Cl2 0.46 -0.75 4.16; Cl3 -0.48 2.25 2.46; I4 -3.67 -1.34 2.44; Cu(s) 0.05 -0.41 -0.02; Al(s) -0.97 1.90 0.11; Al(s) -2.45 -0.63 0.12; Al(s) -5.68 -2.22 0.16"}}, "notes": ["No barrier was sought between the gas and its adsorbed state."], "run_times": ["a search for a fragment's poses with the learned potential PET-MAD (119 atoms): 478 s on 16 vCPUs (AMD EPYC).", "a search for a step's saddles with the learned potential PET-MAD (119 atoms): 669 s on 16 vCPUs (Intel Xeon).", "rev-vdW-DF2 search for a saddle and its ends in our DFT code, with the learned potential PET-MAD choosing the steps, 2 runs (119 atoms): 437 to 1,373 s each on 16 vCPUs (AMD EPYC, Intel Xeon).", "rev-vdW-DF2 relaxation of a slab in our DFT code (115 atoms): 109 s on 16 vCPUs (Intel Xeon).", "rev-vdW-DF2 single point on a slab in our DFT code, with a search for lower electronic states, 3 runs (115 to 119 atoms): 61 to 797 s each on 16 vCPUs (Intel Xeon).", "r²SCAN+rVV10 single point on a slab in our DFT code, with a search for lower electronic states, 2 runs (115 to 119 atoms): 171 to 325 s each on 16 vCPUs (AMD EPYC).", "optB88-vdW single point on a slab in our DFT code, with a search for lower electronic states, 2 runs (115 to 119 atoms): 129 to 266 s each on 16 vCPUs (Intel Xeon).", "RPBE single point on a slab in our DFT code, with a search for lower electronic states, 2 runs (115 to 119 atoms): 43 to 60 s each on 16 vCPUs (AMD EPYC).", "searches for saddles and their ends with a learned potential, and not DFT (119 atoms): 27 s on one shared H100.", "rev-vdW-DF2 force constants of an adsorbate by finite differences in our DFT code (119 atoms): 949 s on 16 vCPUs (Intel Xeon)."]}